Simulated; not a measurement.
{"material": "an amorphous solid of 25.0% Ge, 25.0% Sb, 50.0% Te by atoms", "nominal_atomic_percent": {"Ge": 25.0, "Sb": 25.0, "Te": 50.0}, "how_its_cells_were_made": "A learned potential (a NEP) cooled 6 melts of about 96 atoms (starting temperature 1200 K) at 0.7 to 6.3 K/ps, under 0.3 GPa, and another, PET-MAD, annealed them. VASP, in r²SCAN+rVV10 without spin, then relaxed each glass's atoms and volume at 0 K. The melts were cooled under a load, which was chosen to bring six trial glasses near their measured densities. So fast a quench leaves more disorder than a real glass has, and the composition may really crystallise or unmix.", "cells": 6, "density": {"method": "The volume that VASP's r²SCAN+rVV10 gave after the learned potential's quench.", "known_error": "It was about 4% under the measured density in 32 chalcogenide glasses and films.", "g_per_cm3": 5.77}, "thermal_conductivity": {"method": "Calculated by the harmonic theory of Allen and Feldman, in r²SCAN+rVV10 without spin, by our plane-wave PAW DFT code. That relaxed each cell's atoms again at its volume, to 0.003 eV/Å, and found its force constants by perturbation theory, at 300 eV and Γ. They were interpolated to 4×4×4 wavevectors. The long-ranged forces of the Born charges are left out in every cell, and the levels there are smeared by 0.05 eV. A mode's diffusivity sums its couplings to the others by the heat flux, and we gave that sum's delta function a Gaussian's standard deviation of 0.3 to 0.31 meV, which is four spacings of the lower half of the modes. The modes have Bose–Einstein statistics, and the structure is frozen at every temperature. Anharmonicity, the long free paths of sound waves, any electrons' heat and a film's interfaces are left out.", "known_error": "It usually reads low, and it failed its check on changes. For about 35 chalcogenide glasses and films at room temperature, it gave a median of about 0.75 of the measured value, and 0.6 to 1.15 for eight in ten. Most bulk selenides read about 0.7, as did Ge₂Sb₂Te₅, the best-measured film, while one laboratory's films and two Te-rich glasses mostly read high. It followed the changes among bulk Ge–Ga–Se glasses, but among like tellurides it did worse than assuming none. Other temperatures are unchecked, and many such glasses soften or crystallise below 600 K.", "numerical_tests": "In tests on about ten chalcogenide cells, another k-point moved the value at 300 K by up to 4%, and the recommended 500 eV by about 1% at most. Leaving out the Born charges' forces lowered it by 2 to 6%. VASP's force constants, with our own sum, gave 7% more in one cell. Twice the atoms moved GeSe₂'s by −1 ± 3%.", "cautions": ["Some of these results are doubtful; see the notes after them."], "at_300_k_w_per_m_k": 0.161, "its_standard_error_over_the_cells": 0.003, "by_cell_at_300_k_w_per_m_k": {"1": 0.151, "2": 0.159, "3": 0.154, "4": 0.168, "5": 0.17, "6": 0.162}, "thermal_diffusivity_at_300_k_mm2_per_s": 0.129, "by_temperature_w_per_m_k": {"100 K": 0.151, "150 K": 0.157, "200 K": 0.159, "250 K": 0.16, "300 K": 0.161, "400 K": 0.161, "500 K": 0.162, "600 K": 0.162}, "notes_on_the_results": {"cautions": ["In cells 1 and 3, some interpolated modes away from Γ are imaginary, and are left out.", "Cell 6: Its response to a field was very uneven, or off by over 10% by the program's estimate, so it was run again without the field."]}}, "minimum_thermal_conductivity": {"method": "Cahill and Pohl's formula, for comparison, with the speeds of sound from Voigt's averages of VASP's r²SCAN+rVV10 elastic constants. For those a learned potential proposed how the ions follow a strain.", "known_error": "It reads high. For about 35 chalcogenides, the value at 300 K was a median 1.3 times the measured one, and 1.1 to 2.1 for eight in ten. Such cells' Young's moduli average about 14% under the measured ones, so the speeds are probably a little low.", "longitudinal_and_transverse_speeds_km_per_s": [2.44, 1.35], "at_300_k_w_per_m_k": 0.28, "at_high_temperature_w_per_m_k": 0.28}, "thermodynamics": {"method": "Our harmonic sums over the same r²SCAN+rVV10 modes of our DFT code, at constant volume.", "known_error": "They weren't checked against measurements. They leave out anharmonicity, expansion, the glass transition and the configurational entropy.", "heat_capacity_j_per_g_k": {"100 K": 0.181, "150 K": 0.201, "200 K": 0.21, "250 K": 0.214, "300 K": 0.216, "400 K": 0.219, "500 K": 0.22, "600 K": 0.22}, "vibrational_entropy_at_300_k_j_per_k_and_mole_of_atoms": 47.8, "zero_point_energy_mev_per_atom": 19.0}, "vibrations": {"method": "Our sums over the same harmonic r²SCAN+rVV10 modes and Allen–Feldman diffusivities of our DFT code, with the cells pooled. A participation ratio is 1 where all atoms share a mode's energy equally.", "known_error": "They weren't checked against measurements. In four cells of various glasses, VASP's wavenumbers agreed within about 5 cm⁻¹ (root mean square). So small a cell describes the lowest band poorly, and overstates a localised mode's participation ratio.", "columns": ["per cent of the modes", "their mean diffusivity in mm²/s", "per cent of the conductivity at 300 K", "their mean participation ratio at Γ"], "by_wavenumber_per_cm": {"0 to 20": [2.8, 0.556, 12.6, 0.37], "20 to 40": [10.9, 0.297, 25.9, 0.49], "40 to 60": [15.6, 0.207, 25.6, 0.5], "60 to 80": [15.6, 0.145, 17.9, 0.47], "80 to 100": [9.8, 0.091, 7.0, 0.34], "100 to 120": [7.0, 0.05, 2.7, 0.2], "120 to 140": [8.4, 0.044, 2.9, 0.21], "140 to 160": [11.2, 0.039, 3.3, 0.22], "160 to 180": [7.8, 0.023, 1.4, 0.14], "180 to 200": [4.1, 0.008, 0.3, 0.06], "200 to 220": [3.9, 0.009, 0.2, 0.05], "220 to 240": [2.3, 0.005, 0.1, 0.04], "240 to 260": [0.5, 0.004, 0.0, 0.04], "260 to 280": [0.1, 0.0, 0.0, 0.03]}}, "notes_on_the_results": {"remarks": ["3 of the 6 melts showed Bragg peaks at first, and ended amorphous only when cooled again, faster."]}, "run_times": ["melt and quench on a learned NEP in LAMMPS, and an anneal on PET-MAD-S 1.6, 6 runs (96 atoms): 679 to 1,361 s each on 4 vCPUs (AMD EPYC, Intel Xeon).", "r²SCAN+rVV10 relaxation, perturbation theory and Allen–Feldman sums in our DFT code, 6 runs (96 atoms): 899 to 1,390 s each on 16 vCPUs (AMD EPYC).", "r²SCAN+rVV10 relaxation, perturbation theory with a field and Allen–Feldman sums in our DFT code (96 atoms): 1,070 s on 16 vCPUs (AMD EPYC)."]}